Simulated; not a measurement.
{"film": "Ir", "face": "Ir(100)", "precursor": "Ir(MeCp)(cod)", "co_reactants": ["O2", "H2"], "abbreviations": {"MeCpH": "1-methylcyclopentadiene, C6H8", "MeCp": "methylcyclopentadienyl, C6H7", "cod": "1,5-cyclooctadiene, C8H12"}, "about": "A calculated cycle of thermal atomic layer deposition (ALD), in growth on one face of the film itself, so it says nothing of nucleation on another material. Its values are calculated, and use a measurement only where they say so. The precursor and the process may never have been tried, and volatility wasn't calculated. * marks an adsorbed species, (g) a gas and (s) a solid. Formulas show which atoms are joined, and no multiple bonds.", "caveat": "In rev-vdW-DF2's tests of this slab with Cl, CO and an adatom, a finer k-mesh than the energies' moved an energy of adsorption by up to 0.009 eV (0.5%), a wider cell (where the site was the same) by 0.02 eV (0.9%), and more held layers by 0.06 eV (3.3%), where the percentages are of those energies' mean size. This face is as it was cut. A real clean Ir(100) takes on a denser, nearly hexagonal top layer, which many adsorbates undo, and which wasn't calculated.", "series": ["Thermal ALD on Ir(100) with O2 and then H2, in which the metal's precursor changes", "Thermal ALD on Ir(100) from Ir(MeCp)(cod), in which the co-reactant changes", "Thermal ALD from Ir(MeCp)(cod) and O2 and then H2, in which the film or its face changes"], "conditions": "Ir(MeCp)(cod) at 10 Pa for 2 s, then O2 at 100 Pa for 10 s, then H2 at 100 Pa for 10 s, each followed by 5 s in vacuum.", "method": {"slab": "The slab was cut from the crystal at rev-vdW-DF2's lattice (a = 3.859 Å), and is 7.7 Å thick, with its lowest 60% of atoms held. In rev-vdW-DF2 its surface energy is 22% above that of the lowest face that was tried, (111).", "dft": "Plane-wave PAW DFT in our DFT code. Each adsorbed fragment and each step was calculated alone on a slab about 11 to 14 Å wide. Learned potentials proposed poses and paths, and rev-vdW-DF2 gave the structures and the adsorbates' harmonic vibrations. r²SCAN+rVV10, optB88-vdW and RPBE are single points on those. optB88-vdW is close kin to rev-vdW-DF2, so their agreement shows little. RPBE has no dispersion, and can leave a molecule unbound on those structures, which acts as a false barrier to its landing, so its kinetics means little for bulky precursors.", "network": "The steps were listed by rule: the loss of each ligand, the scissions of small fragments, chosen transfers of H and of ligands, and the ways to volatile products. A step outside that list may be faster. A metal complex or silane that any of our cycles doses is taken only in the pose in which it lands, even where a step makes it on the face. Some have a form that is lower by 0.2 to about 2 eV, so such a step can be far too slow. A larger ligand breaks down only by the one or two routes that a rough search with the learned potential PET-MAD found easiest, and takes H in one order. That choice matters: for one Ru precursor, adding other cycles' carbon fragments cut the growth 7 to 600 times, and the precursor's own deposition thousands of times.", "rates": "Harmonic transition-state theory, on the adsorbates' own modes less a saddle's lowest, with those under 50 cm⁻¹ raised to that, and ideal gases with their full entropy. There's no tunnelling, and equivalent paths count once. Diffusion and a molecule's landing in its adsorbed state are assumed to have no barrier. An atom joins or leaves a solid, with no barrier, as a bare adatom. On a flat face a lone one usually lies well above the solid, so the last ligand may leave more easily at a real step or island. A metal atom can also do so with one of the face's O, as at a kink, and in a further run with one halogen. Either can give etching, which may or may not be real. Where DFT's layers of a compound film's own elements, or of Al or Zn, gather into islands, atoms also pass straight between those and the solids, which can speed etching as well as growth, though a step's values are a lone adatom's. Other atoms first have to leave theirs.", "simulation": "Our own mean-field rate equations, with 15 sites a nm² and nothing fitted to measurements, ran from the clean face for up to 100 cycles. Residues can go on building up for thousands, so even a growth that isn't marked as still changing may later fall, or stop. By-products never return, one with a metal, Si or B but no C or H leaves no faster than its vapour pressure in that functional allows (where it isn't also a reactant, and the calculated solids and 100 Pa of O2 can make it up; RPBE's is often many powers of ten above the others', and can give false etching), and the face keeps its structure. In a cycle, residues stay on top and block the face, and a solid that their chemical potentials favour is only noted. The precursor was also run by itself, on the steps that all its cycles on this face share, and once more with its metal's carbides, nitrides, oxides and phosphides free to grow and one atomic layer of the film within reach. Any carbon of its own can also become graphite, with no barrier, in a third such run, and in no other. In those three its own O, and its N except on a nitride, are crowded as its other fragments are. No other solid has a surface of its own, so the model can miss the growth of an oxide that ends a real window. The cycles ended sooner only where they repeated exactly, or were very slow to integrate. Any others are marked as still changing if their deposit varied by over 5% plus 0.005 atoms a nm² in the last 30, unless they swing. A swing's mean can depend on the time steps. Bare foreign adatoms that are under 1e-20 a site name no solid, unless the face also holds islands of them, or bare carbon chains.", "crowding": "A fragment's binding weakens as in DFT's layers of it, or of one with the same two or more atoms other than H, and steeply beyond the densest, which a small cell can make too sharp for a large ligand. Any other, and NH3, is raised by the layer's spreading pressure times its van der Waals footprint, and if it's volatile by at most its binding. Any attraction in DFT's layers is left out, unless single atoms gather into islands. A gas with a calculated vapour pressure counts as volatile above 1e-4 Pa, a sharp switch that can itself start or stop the growth. Only this cycle's own layers lend their curves, so another cycle on this face may crowd the same fragment differently. A molecule that may lie on top of the layer takes almost no room, so one that evaporates slowly can pile up past a layer. A metal complex's saddle is raised as its reactants are, and any other by the mean of its two sides. There are no hydrogen bonds between unlike species, so NH3 and H2O are hindered too much. In 5678 of our rev-vdW-DF2 calculations of a fragment or a saddle in a layer of another, made after this rule was chosen, the mean rise was 0.52 eV, and 0.80 eV by this rule, whose mean error was 0.50 eV (77% of the rises' mean size). 40% of those layers were of O, CO, Cl or F, and 75% on pure metals. A full layer can jam, since a step's products need their whole size in it, which can give a false lack of growth. Growth can be very sensitive to those sizes: making one residue 7% smaller cut one cycle's a hundredfold, and giving fragments that differ only in H their own sizes, in place of one, moved some onsets by over 200 K, in several functionals alike. The model also assumes that H crowds only H, that bare metal atoms crowd only each other, that a co-reactant's own O, N, halogen, Si, B, Al or Zn species crowd only each other (but for O beside a halide or oxide precursor), and that all the rest crowd each other. In DFT's layers those groups do crowd each other. The assumption stands in for a real layer's defects and for reactions on top of it, so the groups' amounts can add up to more than a real face holds. One further run has a single group. Where a layer was calculated in two cells, and its lone fragment binds more strongly in the wider one than in the narrower, that gain is left out, as is any smaller repulsion."}, "checks_against_measurements": ["This model missed our pass mark against published processes (70% of each outcome right, and temperatures within 50 K, better than guessing their median and 75% in order). So did an earlier version, whose cases guided its changes. It ran at its own doses, on flat faces, and is fitted to no case, but wasn't built blind to any. Growth counted, self-limited or not, at any temperature that the paper tried, unless one foreign solid stayed favoured. The figures are rev-vdW-DF2's. Its new cases are too few for a pass. Of 6 processes that grew the metal, it grew it in 3, but all of those are just old cases with one more dose. In 6 that grew an oxide or a nitride, it grew no metal, but nothing else either. For 7 precursors, its temperatures of decomposition were a mean 219 K from the published ones (42% of the absolute temperature; +162 K with its sign), or 120 K (23%; +40 K) if their carbon can become graphite, against 85 K for guessing their median. Many of the published ones are only upper bounds, and one is disputed. On the old cases, which are no test of the changes, it grew the metal in 19 of the 24 that did (RPBE in 4, and rev-vdW-DF2 in 2 if every adsorbate crowds every other), and wrongly in 3 of the 11 that didn't. It was off by 78 K (16%; +58 K) in 18 lowest reported temperatures of growth, against 47 K for guessing, and by 267 K (50%; +255 K) in 8 of decomposition, or 126 K (24%; +37 K) with graphite, against 86 K. Temperatures outside 50 to 650 °C count as those ends, and without graphite 9 of the 15 precursors didn't decompose below 650 °C. Most of the processes that grew the metal burn the ligands of Ru, Rh or Ir, and none confirms the model's growth from a chloride, or of a silicide or an aluminide.", "The model also missed our pass mark on published processes for Co, Cu, Ni, Pt, W and four nitrides, with no silicide or aluminide among them. They were listed beforehand, but the model was then changed after runs on closely related cycles, and a few weren't calculated. In rev-vdW-DF2 it grew the metal in 13 of 15 that did (7 if every adsorbate crowds every other, and 4 in RPBE), though two of those were only a Cu precursor's own decomposition. The count stayed at 13 until more of nitrogen's steps were added, which made it 14, but that came after these results had been seen, so the gain is no test. It grew the metal in just 2 of 12 more that had been set aside as poorer tests. It grew a conducting nitride in 2 of 10 that did, and only from 450 °C. Of 28 that gave an oxide, another nitride or nothing, it wrongly grew the conductor in 11 (4 with that crowding), and nothing in 14. With O₂ or O₃ as the only co-reactant, all 12 processes of Co, Cu, Ni and W really gave oxides, but it gave the metal in 7. It was off by a mean 122 K (23% of the absolute temperature; +89 K with its sign) in 11 lowest reported temperatures of growth, most of all on the nitrides, against 79 K for guessing their median. In 11 temperatures of decomposition, many only bounds and none on Cu or Ni, it was off by 264 K (51%; +264 K), or 135 K (26%; +84 K) with graphite, against 66 K. Those figures count as 650 °C the 2 that didn't grow below that, and the 7 that didn't decompose (1 with graphite).", "Against the tabulated enthalpies of 26 whole reactions of 12 precursors (halides, carbonyls and RuO₄), for each molecule of precursor, the mean absolute error was 1.57 eV (47% of the mean size) in rev-vdW-DF2, 1.59 (47%) in r²SCAN+rVV10, 1.94 (57%) in optB88-vdW and 1.76 (52%) in RPBE. Every one was too far uphill in every method, so the methods' spread doesn't show this error. VASP repeated three of them in all but RPBE, and was a further 0.05 to 0.36 eV uphill (2% to 13% of the error). In rev-vdW-DF2, 93 differences between them of over 0.3 eV (5.1 on average) were 15% off, and 95% had the right sign. So rev-vdW-DF2 missed our pass mark (0.5 eV and 15%). For 3 that burn two precursors' ligands, the mean absolute error was 5.53 eV (8.9% of the mean size) in rev-vdW-DF2, 4.46 (7.1%) in r²SCAN+rVV10, 5.67 (9.1%) in optB88-vdW and 4.88 (7.8%) in RPBE. So rev-vdW-DF2 missed our pass mark (the same).", "Against 15 barriers of small molecules on Ru, Rh, Ir and NiAl, derived from measurements (three are those of functionals that match molecular beams, one of them RPBE), the mean absolute error was 0.41 eV (46% of the mean size) in rev-vdW-DF2, 0.50 (55%) in r²SCAN+rVV10, 0.35 (39%) in optB88-vdW and 0.16 (18%) in RPBE. On average rev-vdW-DF2 put the 7 from the gas 0.56 eV (77%) too low, the 5 splittings on the surface 0.29 eV (31%) too low and the 3 recombinations 0.28 eV (22%) too high. In rev-vdW-DF2, 29 differences between them of over 0.2 eV (0.87 on average) were 58% off, and 86% had the right sign. So rev-vdW-DF2 missed our pass mark (0.2 eV and 25%, with differences under 50% off and 85% right in sign). RPBE met it. Trends between faces are barely tested. No measured case had a halogen, a precursor or a large ligand, or was on Mo or a silicide.", "Against 9 binding energies of H, O and small molecules on Ru, Rh and Ir, derived from measurements, the mean absolute error was 0.33 eV (29% of the mean size) in rev-vdW-DF2, 0.49 (43%) in r²SCAN+rVV10, 0.33 (29%) in optB88-vdW and 0.29 (25%) in RPBE. In rev-vdW-DF2, all of them were too strong. RPBE's error is mostly that of NH₃ and two alkanes, which it binds too weakly or not at all. In rev-vdW-DF2, 7 differences between them of over 0.2 eV (0.61 on average) were 25% off, and 100% had the right sign. So rev-vdW-DF2 missed our pass mark (0.2 eV and 25%, with differences under 50% off and 85% right in sign). Trends between faces are barely tested. No measured case had a halogen, a precursor or a large ligand, or was on Mo or a compound."], "this_network": {"fragments": 168, "steps": {"with a saddle": 274, "with no saddle on their lowest proposed path": 4, "with an estimated top": 8, "dropped, since a fragment of theirs falls apart by itself": 1, "left out for want of a value": 1}, "layers": 13, "left_out": ["C2H5* → CH3* + CH2*"]}, "how_steps_are_given": "Each functional's list is the reaction energy and the barrier (electronic, in eV), and log10 of the rate constant per second at 200, 300 and 400 °C. All are for the bare face, and count from reactants that lie apart, so crowding changes them. A rate is the constant times each reactant's coverage, and a landing's is for one site at its dose's pressure. The bonds and the prefactor are rev-vdW-DF2's, and the prefactor goes with the electronic barrier at 300 °C. The lists of fastest steps rank only scissions, chosen transfers and desorption, and not additions or most other reverse steps, which may be faster.", "cycle": {"simulation": "rev-vdW-DF2's at 275 °C", "outcome": "self-limited growth", "its last cycle's balance for each Ir atom, to two figures, without traces but with side reactions, which an endless supply of gas can make huge": "Ir(MeCp)(cod)(g) + 2.4 H2(g) + 20 O2(g) → Ir(s) + 14 CO2(g) + 12 H2O(g)", "route": "One closed route along that cycle's net flows, for one unit of Ir. Others run beside it, so its net reaction needn't be the balance. On balance this route takes up no H2.", "net": {"reaction": "Ir(MeCp)(cod)(g) + 75/4 O2(g) → Ir(s) + 14 CO2(g) + 19/2 H2O(g)", "electronic energy, and free energy at 200, 300 and 400 °C with each gas at 1 bar, in eV": {"rev-vdW-DF2": [-77.97, -79.97, -80.48, -81.0], "r²SCAN+rVV10": [-77.2, -79.2, -79.71, -80.22], "optB88-vdW": [-78.01, -80.01, -80.52, -81.03], "RPBE": [-77.12, -79.12, -79.62, -80.14]}, "agreement": "The functionals agree on the sign at 300 °C, where they differ by up to 0.90 eV, or 1% of its mean size.", "by_other_methods": {"about": "Enthalpy at 298 K, partly from measurement. The gases and the solid's free atoms are in each method, in Gaussians, with rev-vdW-DF2's vibrations. The atoms condense by their elements' measured enthalpies of sublimation (CRC Handbook, 2000), and a compound forms from its elements in rev-vdW-DF2. It has no spin–orbit coupling, whose lowering of a heavy atom would put deposition further downhill. No rate or simulation uses it. Against the tabulated enthalpies of 12 reductions of gaseous halides and oxides by H₂, the mean absolute error was 0.46 eV (20% of the mean size) in ωB97M-V, 0.55 (23%) in ωB97M(2) and 0.35 (15%) in CCSD(T). So ωB97M-V missed our pass mark (0.5 eV and 15%). On the 26 reactions by which the slabs' methods were checked, the mean absolute error was 0.72 eV (21% of the mean size) in ωB97M-V, 0.85 (25%) in ωB97M(2) and 0.32 (9.4%) in CCSD(T). On the 3 that burn ligands, the mean absolute error was 1.68 eV (2.7% of the mean size) in ωB97M-V, 1.68 (2.7%) in ωB97M(2) and 0.32 (2.1%) in CCSD(T) (on the 1 that gave a value). No scored case had Rh or Ir.", "enthalpy_at_25_°C_eV": {"CCSD(T)": -82.17, "ωB97M-V": -80.86, "ωB97M(2)": -80.44}}}, "doses": [{"dose": "Ir(MeCp)(cod)", "sum": "Ir(MeCp)(cod)(g) → Ir(s) + CCHCHCCCHCHC* + 1/2 CCHCHC* + CCHCC* + 13/2 H2(g)", "steps": [{"step": "Ir(MeCp)(cod)(g) → Ir(MeCp)(cod)*", "rev-vdW-DF2": [-1.7, 0.0, 3.6, 3.6, 3.5], "r²SCAN+rVV10": [-2.11, 0.0, 3.6, 3.6, 3.5], "optB88-vdW": [-1.71, 0.0, 3.6, 3.6, 3.5], "RPBE": [0.1, 0.1, -2.6, -2.3, -2.1]}, {"step": "Ir(MeCp)(cod)* → Ir(cod)* + (MeCp)*", "note": "Its top isn't a converged saddle, but is held where a learned potential's was.", "rev-vdW-DF2": [-4.06, 0.15, 11.5, 11.7, 11.8], "r²SCAN+rVV10": [-4.36, 0.11, 11.9, 12.0, 12.1], "optB88-vdW": [-4.0, 0.19, 11.0, 11.3, 11.5], "RPBE": [-3.33, 0.23, 10.6, 11.0, 11.2], "log10_prefactor": 13.0}, {"step": "Ir(cod)* → Ir(cyclo[CCH2CH2CHCHCH2CH2CH])* + H*", "rev-vdW-DF2": [-0.24, 0.55, 8.3, 9.1, 9.6], "r²SCAN+rVV10": [-0.46, 0.46, 9.3, 9.9, 10.3], "optB88-vdW": [-0.04, 0.7, 6.7, 7.7, 8.4], "RPBE": [0.33, 0.92, 4.4, 5.8, 6.8], "bonds_at_the_saddle": "C–H 1.43 Å", "log10_prefactor": 13.9}, {"step": "Ir(cyclo[CCH2CH2CHCHCH2CH2CH])* → Ir* + cyclo[CCH2CH2CHCHCH2CH2CH]*", "note": "In DFT further bonds parted beyond its top.", "rev-vdW-DF2": [0.47, 2.0, 3.9, 5.3], "r²SCAN+rVV10": [0.46, 1.11, 2.6, 4.5, 5.7], "optB88-vdW": [0.44, 1.26, 1.0, 3.1, 4.6], "RPBE": [0.76, 1.67, -3.3, -0.5, 1.6], "bonds_at_the_saddle": "Ir–C 2.31 Å", "log10_prefactor": 14.2}, {"step": "cyclo[CCH2CH2CHCHCH2CH2CH]* → cyclo[CCCH2CH2CHCHCH2CH2]* + H*", "rev-vdW-DF2": [-0.8, 0.12, 12.7, 12.8, 12.8], "r²SCAN+rVV10": [-0.87, 0.08, 13.0, 13.0, 13.1], "optB88-vdW": [-0.7, 0.16, 12.2, 12.4, 12.5], "RPBE": [-0.66, 0.16, 12.2, 12.3, 12.5], "bonds_at_the_saddle": "C–H 1.45 Å", "log10_prefactor": 13.8}, {"step": "cyclo[CCCH2CH2CHCHCH2CH2]* → cyclo[CCCH2CH2CCHCH2CH2]* + H*", "rev-vdW-DF2": [-0.44, 0.19, 11.9, 12.1, 12.3], "r²SCAN+rVV10": [-0.63, 0.16, 12.3, 12.4, 12.5], "optB88-vdW": [-0.42, 0.26, 11.2, 11.6, 11.8], "RPBE": [-0.45, 0.26, 11.2, 11.5, 11.8], "bonds_at_the_saddle": "C–H 1.53 Å", "log10_prefactor": 13.8}, {"step": "cyclo[CCCH2CH2CCHCH2CH2]* → cyclo[CCCH2CH2CCCH2CH2]* + H*", "rev-vdW-DF2": [-0.57, 0.11, 12.9, 12.9, 12.9], "r²SCAN+rVV10": [-0.53, 0.2, 11.9, 12.1, 12.2], "optB88-vdW": [-0.5, 0.18, 12.1, 12.2, 12.4], "RPBE": [-0.44, 0.22, 11.7, 11.9, 12.1], "bonds_at_the_saddle": "C–H 1.46 Å", "log10_prefactor": 13.9}, {"step": "cyclo[CCCH2CH2CCCH2CH2]* → cyclo[CCCH2CH2CCCH2CH]* + H*", "rev-vdW-DF2": [-0.18, 0.83, 6.0, 7.3, 8.2], "r²SCAN+rVV10": [-0.3, 0.66, 7.8, 8.8, 9.4], "optB88-vdW": [-0.1, 0.91, 5.2, 6.6, 7.6], "RPBE": [-0.09, 0.88, 5.4, 6.8, 7.8], "bonds_at_the_saddle": "C–H 1.55 Å", "log10_prefactor": 14.6}, {"step": "cyclo[CCCH2CH2CCCH2CH]* → cyclo[CCCH2CH2CCCHCH]* + H*", "rev-vdW-DF2": [-0.14, 1.13, 3.8, 5.6, 6.9], "r²SCAN+rVV10": [-0.26, 1.06, 4.6, 6.3, 7.5], "optB88-vdW": [-0.09, 3.3, 5.2, 6.6], "RPBE": [-0.09, 1.17, 3.4, 5.3, 6.6], "bonds_at_the_saddle": "C–H 1.55 Å", "log10_prefactor": 15.6}, {"step": "cyclo[CCCH2CH2CCCHCH]* → cyclo[CCCH2CHCCCHCH]* + H*", "rev-vdW-DF2": [-0.08, 0.92, 4.6, 6.1, 7.1], "r²SCAN+rVV10": [-0.2, 0.89, 4.9, 6.3, 7.3], "optB88-vdW": [0.0, 1.01, 3.6, 5.3, 6.4], "RPBE": [0.04, 1.05, 3.3, 5.0, 6.2], "bonds_at_the_saddle": "C–H 1.35 Å", "log10_prefactor": 14.2}, {"step": "cyclo[CCCH2CHCCCHCH]* → CCH2CHCCCHCHC*", "rev-vdW-DF2": [-0.76, 1.25, 1.0, 3.2, 4.8], "r²SCAN+rVV10": [-0.9, 1.35, -0.1, 2.3, 4.0], "optB88-vdW": [-0.79, 1.19, 1.7, 3.8, 5.3], "RPBE": [-0.77, 1.22, 1.3, 3.5, 5.1], "bonds_at_the_saddle": "C–C 2.02 Å", "log10_prefactor": 14.2}, {"step": "CCH2CHCCCHCHC* → CCHCHCCCHCHC* + H*", "rev-vdW-DF2": [-0.18, 0.79, 6.2, 7.4, 8.3], "r²SCAN+rVV10": [-0.28, 0.78, 6.3, 7.5, 8.4], "optB88-vdW": [-0.1, 0.87, 5.3, 6.7, 7.7], "RPBE": [-0.06, 0.89, 5.1, 6.5, 7.5], "bonds_at_the_saddle": "C–H 1.47 Å", "log10_prefactor": 14.4}, {"step": "(MeCp)* → cyclo[C(CH2)CHCHCHCH]* + H*", "rev-vdW-DF2": [-0.45, 0.55, 7.6, 8.5, 9.1], "r²SCAN+rVV10": [-0.57, 0.52, 8.0, 8.8, 9.3], "optB88-vdW": [-0.39, 0.62, 6.8, 7.8, 8.5], "RPBE": [-0.3, 0.67, 6.3, 7.4, 8.2], "bonds_at_the_saddle": "C–H 1.31 Å", "log10_prefactor": 13.3}, {"step": "cyclo[C(CH2)CHCHCHCH]* → cyclo[C(CH)CHCHCHCH]* + H*", "rev-vdW-DF2": [0.1, 0.78, 6.2, 7.4, 8.2], "r²SCAN+rVV10": [0.04, 0.77, 6.3, 7.4, 8.3], "optB88-vdW": [0.23, 0.91, 4.8, 6.2, 7.2], "RPBE": [0.24, 0.91, 4.8, 6.2, 7.2], "bonds_at_the_saddle": "C–H 1.53 Å", "log10_prefactor": 14.2}, {"step": "cyclo[C(CH)CHCHCHCH]* → CHCHCHCHCCH*", "rev-vdW-DF2": [-0.37, 0.8, 5.0, 6.4, 7.4], "r²SCAN+rVV10": [-0.49, 0.8, 5.0, 6.5, 7.5], "optB88-vdW": [-0.37, 0.82, 4.7, 6.2, 7.3], "RPBE": [-0.37, 0.81, 4.9, 6.3, 7.4], "bonds_at_the_saddle": "C–C 1.97 Å", "log10_prefactor": 13.5}, {"step": "CHCHCHCHCCH* → CHCHCCHCCH* + H*", "rev-vdW-DF2": [-0.09, 0.67, 7.7, 8.7, 9.4], "r²SCAN+rVV10": [-0.19, 0.64, 8.1, 9.0, 9.7], "optB88-vdW": [-0.01, 0.78, 6.6, 7.8, 8.7], "RPBE": [-0.01, 0.75, 6.9, 8.0, 8.8], "bonds_at_the_saddle": "C–H 1.39 Å", "log10_prefactor": 14.6}, {"step": "CHCHCCHCCH* → CHCHCCHCC* + H*", "rev-vdW-DF2": [0.18, 0.94, 4.5, 6.1, 7.2], "r²SCAN+rVV10": [0.07, 0.92, 4.7, 6.2, 7.3], "optB88-vdW": [0.25, 1.0, 3.9, 5.5, 6.7], "RPBE": [0.23, 0.98, 4.1, 5.7, 6.9], "bonds_at_the_saddle": "C–H 1.48 Å", "log10_prefactor": 14.3}, {"step": "CHCHCCHCC* → CCHCC* + C2H2*", "rev-vdW-DF2": [0.06, 1.3, -0.1, 2.2, 3.9], "r²SCAN+rVV10": [0.03, 1.33, -0.4, 2.0, 3.6], "optB88-vdW": [0.06, 1.31, -0.2, 2.1, 3.8], "RPBE": [0.02, 1.31, -0.2, 2.1, 3.8], "bonds_at_the_saddle": "C–C 2.07 Å", "log10_prefactor": 13.6}, {"step": "C2H2* → CHC* + H*", "rev-vdW-DF2": [0.21, 0.94, 4.5, 6.1, 7.2], "r²SCAN+rVV10": [0.11, 0.92, 4.7, 6.2, 7.3], "optB88-vdW": [0.27, 1.0, 3.9, 5.6, 6.8], "RPBE": [0.26, 0.98, 4.1, 5.7, 6.9], "bonds_at_the_saddle": "C–H 1.47 Å", "log10_prefactor": 14.3}, {"step": "2 CHC* → CCHCHC*", "times": "1/2", "rev-vdW-DF2": [0.29, 1.6, -4.2, -1.2, 0.9], "r²SCAN+rVV10": [0.35, 1.71, -5.4, -2.2, 0.0], "optB88-vdW": [0.3, 1.59, -4.2, -1.2, 0.9], "RPBE": [0.27, 1.64, -4.6, -1.6, 0.6], "bonds_at_the_saddle": "C–C 2.00 Å", "log10_prefactor": 12.8}, {"step": "2 H* → H2*, with no saddle by assumption", "times": "13/2", "note": "Many starts of H2* fell apart as they relaxed on the learned potential PET-MAD, so the simulation lets it split and rejoin with no saddle, beside any path that has one. DFT didn't test that.", "reaction_energy_eV": {"rev-vdW-DF2": 1.24, "r²SCAN+rVV10": 1.51, "optB88-vdW": 1.13, "RPBE": 1.04}}, {"step": "H2* → H2(g)", "times": "13/2", "rev-vdW-DF2": [0.05, 0.05, 11.7, 11.6, 11.6], "r²SCAN+rVV10": [0.07, 0.07, 11.5, 11.5, 11.4], "optB88-vdW": [0.06, 0.06, 11.5, 11.5, 11.5], "RPBE": [-0.03, 0.0, 12.6, 12.3, 12.2], "log10_prefactor": 12.1}, {"step": "Ir* → Ir(s)", "reaction_energy_eV": {"rev-vdW-DF2": -0.85, "r²SCAN+rVV10": -0.91, "optB88-vdW": -0.74, "RPBE": -0.7}}]}, {"dose": "O2", "sum": "CCHCHCCCHCHC* + 1/2 CCHCHC* + CCHCC* + 75/4 O2(g) → 14 CO2(g) + 3 H2O(g) + 13/2 O*", "steps": [{"step": "CCHCHCCCHCHC* → CHCHCCCHCHC* + C*", "rev-vdW-DF2": [-0.45, 1.45, -1.2, 1.4, 3.2], "r²SCAN+rVV10": [-0.53, 1.59, -2.7, 0.2, 2.2], "optB88-vdW": [-0.36, 1.48, -1.5, 1.2, 3.0], "RPBE": [-0.43, 1.39, -0.5, 2.0, 3.7], "bonds_at_the_saddle": "C–C 2.02 Å", "log10_prefactor": 14.2}, {"step": "CHCHCCCHCHC* → CCHCHCC* + C2H2*", "rev-vdW-DF2": [-0.05, 1.35, -0.7, 1.7, 3.4], "r²SCAN+rVV10": [-0.14, 1.39, -1.1, 1.4, 3.2], "optB88-vdW": [-0.06, 1.36, -0.9, 1.6, 3.3], "RPBE": [-0.1, 1.36, -0.9, 1.6, 3.3], "bonds_at_the_saddle": "C–C 2.02 Å", "log10_prefactor": 13.6}, {"step": "CCHCHCC* → CCHCHC* + C*", "rev-vdW-DF2": [-0.43, 1.38, -0.4, 2.0, 3.8], "r²SCAN+rVV10": [-0.5, 1.5, -1.7, 1.0, 2.9], "optB88-vdW": [-0.3, 1.49, -1.6, 1.1, 3.0], "RPBE": [-0.45, 1.35, -0.1, 2.3, 4.0], "bonds_at_the_saddle": "C–C 1.87 Å", "log10_prefactor": 14.2}, {"step": "O2(g) → O2*", "times": "75/4", "rev-vdW-DF2": [-2.0, 0.0, 5.2, 5.1, 5.1], "r²SCAN+rVV10": [-1.94, 0.0, 5.2, 5.1, 5.1], "optB88-vdW": [-2.02, 0.0, 5.2, 5.1, 5.1], "RPBE": [-1.32, 0.0, 5.2, 5.1, 5.1]}, {"step": "O2* → 2 O*, with no saddle by assumption", "times": "75/4", "note": "Many starts of O2* fell apart as they relaxed on the learned potential PET-MAD, so the simulation lets it split and rejoin with no saddle, beside any path that has one. DFT didn't test that.", "reaction_energy_eV": {"rev-vdW-DF2": -2.23, "r²SCAN+rVV10": -2.42, "optB88-vdW": -2.26, "RPBE": -2.06}}, {"step": "CCHCHC* + O* → CCHCHCO*", "times": "3/2", "rev-vdW-DF2": [-0.09, 1.01, 1.8, 3.6, 4.9], "r²SCAN+rVV10": [0.03, 1.08, 1.0, 3.0, 4.4], "optB88-vdW": [-0.21, 0.92, 2.7, 4.4, 5.6], "RPBE": [-0.31, 1.05, 1.4, 3.3, 4.7], "bonds_at_the_saddle": "C–O 2.13 Å", "log10_prefactor": 12.5}, {"step": "CCHCHCO* → CHCHC* + CO*", "times": "3/2", "rev-vdW-DF2": [-0.69, 0.79, 5.3, 6.8, 7.8], "r²SCAN+rVV10": [-0.83, 0.75, 5.7, 7.1, 8.0], "optB88-vdW": [-0.7, 0.82, 5.0, 6.5, 7.5], "RPBE": [-0.8, 0.77, 5.5, 6.9, 7.9], "bonds_at_the_saddle": "C–C 1.65 Å", "log10_prefactor": 13.7}, {"step": "CCHCC* + O* → CCCHCO*", "rev-vdW-DF2": [-0.25, 0.94, 2.8, 4.5, 5.7], "r²SCAN+rVV10": [-0.16, 1.01, 2.0, 3.8, 5.2], "optB88-vdW": [-0.28, 0.94, 2.7, 4.5, 5.7], "RPBE": [-0.51, 0.97, 2.4, 4.2, 5.5], "bonds_at_the_saddle": "C–O 2.01 Å", "log10_prefactor": 12.8}, {"step": "CCCHCO* → CHCC* + CO*", "rev-vdW-DF2": [-0.34, 0.83, 5.3, 6.8, 7.8], "r²SCAN+rVV10": [-0.45, 0.85, 5.1, 6.6, 7.7], "optB88-vdW": [-0.39, 0.8, 5.6, 7.0, 8.0], "RPBE": [-0.43, 0.82, 5.4, 6.9, 7.9], "bonds_at_the_saddle": "C–C 2.09 Å", "log10_prefactor": 14.1}, {"step": "CHCHC* + O* → CHCHCO*", "times": "3/2", "rev-vdW-DF2": [-0.12, 0.76, 4.9, 6.2, 7.2], "r²SCAN+rVV10": [-0.05, 0.88, 3.6, 5.2, 6.3], "optB88-vdW": [-0.09, 0.78, 4.6, 6.0, 7.0], "RPBE": [-0.29, 0.82, 4.2, 5.7, 6.8], "bonds_at_the_saddle": "C–O 2.00 Å", "log10_prefactor": 12.9}, {"step": "CHCHCO* → C2H2* + CO*", "times": "3/2", "rev-vdW-DF2": [-1.49, 0.05, 12.3, 12.4, 12.5], "r²SCAN+rVV10": [-1.59, 0.04, 12.5, 12.6, 12.6], "optB88-vdW": [-1.53, 0.07, 12.2, 12.3, 12.3], "RPBE": [-1.63, 0.05, 12.3, 12.4, 12.5], "bonds_at_the_saddle": "C–C 1.70 Å", "log10_prefactor": 12.9}, {"step": "CHCC* + O* → CCCHO*", "rev-vdW-DF2": [-0.39, 0.49, 7.5, 8.3, 9.0], "r²SCAN+rVV10": [-0.4, 0.56, 6.7, 7.7, 8.4], "optB88-vdW": [-0.33, 0.5, 7.3, 8.2, 8.9], "RPBE": [-0.37, 0.53, 7.0, 8.0, 8.7], "bonds_at_the_saddle": "C–O 2.09 Å", "log10_prefactor": 12.6}, {"step": "CCCHO* + O* → CCCH(O)O*", "rev-vdW-DF2": [0.79, 0.95, 2.7, 4.4, 5.7], "r²SCAN+rVV10": [0.78, 1.08, 1.4, 3.4, 4.8], "optB88-vdW": [0.78, 0.93, 3.0, 4.7, 5.9], "RPBE": [0.85, 0.91, 2.9, 4.6, 5.8], "bonds_at_the_saddle": "C–O 1.96 Å", "log10_prefactor": 12.8}, {"step": "CCCH(O)O* → HCOO* + C2*", "rev-vdW-DF2": [-0.76, 0.31, 10.7, 11.3, 11.7], "r²SCAN+rVV10": [-0.69, 0.41, 9.7, 10.4, 10.9], "optB88-vdW": [-0.87, 0.32, 10.6, 11.2, 11.6], "RPBE": [-1.1, 0.12, 12.8, 13.0, 13.1], "bonds_at_the_saddle": "C–C 1.90 Å", "log10_prefactor": 14.0}, {"step": "HCOO* → CO2* + H*", "times": "6", "rev-vdW-DF2": [0.07, 0.82, 4.9, 6.1, 7.1], "r²SCAN+rVV10": [-0.09, 0.73, 5.8, 7.0, 7.8], "optB88-vdW": [0.2, 0.94, 3.6, 5.1, 6.2], "RPBE": [0.33, 1.07, 2.3, 4.0, 5.2], "bonds_at_the_saddle": "C–H 1.28 Å", "log10_prefactor": 13.4}, {"step": "CO2* → CO2(g)", "times": "14", "rev-vdW-DF2": [0.3, 0.3, 13.0, 13.1, 13.1], "r²SCAN+rVV10": [0.59, 0.59, 10.5, 11.6, 12.3], "optB88-vdW": [0.24, 0.24, 13.0, 13.1, 13.1], "RPBE": [-0.64, 0.0, 13.0, 13.1, 13.1], "log10_prefactor": 15.7}, {"step": "C2H2* + O* → CHCHO*", "times": "5/2", "rev-vdW-DF2": [0.42, 1.32, -1.3, 1.1, 2.9], "r²SCAN+rVV10": [0.38, 1.36, -1.8, 0.8, 2.6], "optB88-vdW": [0.41, 1.33, -1.4, 1.1, 2.8], "RPBE": [0.44, 1.35, -1.7, 0.8, 2.6], "bonds_at_the_saddle": "C–O 1.91 Å", "log10_prefactor": 12.7}, {"step": "CHCHO* → HCO* + CH*", "times": "5/2", "rev-vdW-DF2": [-0.62, 1.0, 3.1, 4.8, 6.1], "r²SCAN+rVV10": [-0.67, 1.11, 1.9, 3.9, 5.3], "optB88-vdW": [-0.52, 1.01, 3.0, 4.8, 6.1], "RPBE": [-0.6, 0.88, 4.4, 5.9, 7.0], "bonds_at_the_saddle": "C–C 1.88 Å", "log10_prefactor": 13.7}, {"step": "C2* + O* → CCO*", "rev-vdW-DF2": [-0.97, 1.53, -3.1, -0.3, 1.7], "r²SCAN+rVV10": [-0.92, 1.62, -4.1, -1.1, 1.0], "optB88-vdW": [-0.93, 1.59, -3.7, -0.8, 1.3], "RPBE": [-1.27, 1.52, -3.0, -0.2, 1.8], "bonds_at_the_saddle": "C–O 1.86 Å", "log10_prefactor": 13.2}, {"step": "CCO* → CO* + C*", "rev-vdW-DF2": [-0.96, 0.61, 6.7, 7.8, 8.5], "r²SCAN+rVV10": [-1.12, 0.61, 6.7, 7.8, 8.5], "optB88-vdW": [-0.95, 0.65, 6.3, 7.4, 8.2], "RPBE": [-1.0, 0.6, 6.8, 7.8, 8.5], "bonds_at_the_saddle": "C–C 1.79 Å", "log10_prefactor": 13.1}, {"step": "CH* + O* → HCO*", "times": "5/2", "rev-vdW-DF2": [0.26, 0.91, 2.9, 4.6, 5.8], "r²SCAN+rVV10": [0.32, 1.0, 1.9, 3.8, 5.1], "optB88-vdW": [0.23, 0.84, 3.7, 5.2, 6.3], "RPBE": [0.28, 0.93, 2.7, 4.4, 5.7], "bonds_at_the_saddle": "C–O 1.99 Å", "log10_prefactor": 12.6}, {"step": "HCO* + O* → HCOO*", "times": "5", "rev-vdW-DF2": [-0.08, 0.63, 6.0, 7.2, 8.1], "r²SCAN+rVV10": [-0.02, 0.71, 5.1, 6.4, 7.4], "optB88-vdW": [-0.15, 0.6, 6.3, 7.5, 8.3], "RPBE": [-0.38, 0.58, 6.5, 7.6, 8.4], "bonds_at_the_saddle": "O–C 1.85 Å", "log10_prefactor": 12.7}, {"step": "C* + O* → CO*", "times": "3", "rev-vdW-DF2": [-0.7, 1.42, -2.4, 0.2, 2.1], "r²SCAN+rVV10": [-0.64, 1.54, -3.7, -0.9, 1.2], "optB88-vdW": [-0.81, 1.34, -1.6, 0.9, 2.7], "RPBE": [-1.04, 1.44, -2.6, 0.1, 2.0], "bonds_at_the_saddle": "C–O 2.00 Å", "log10_prefactor": 12.7}, {"step": "CO* + O* → CO2*", "times": "8", "rev-vdW-DF2": [0.86, 0.95, 2.3, 4.0, 5.2], "r²SCAN+rVV10": [0.84, 1.04, 1.4, 3.3, 4.6], "optB88-vdW": [0.95, 1.0, 1.4, 3.2, 4.5], "RPBE": [1.14, 1.14, -0.6, 1.6, 3.1], "bonds_at_the_saddle": "C–O 1.71 Å", "log10_prefactor": 12.4}, {"step": "H* + O* → OH*", "times": "6", "rev-vdW-DF2": [-0.02, 0.82, 5.0, 6.5, 7.5], "r²SCAN+rVV10": [-0.02, 0.93, 3.8, 5.5, 6.7], "optB88-vdW": [-0.04, 0.86, 4.6, 6.1, 7.2], "RPBE": [-0.07, 0.84, 4.8, 6.2, 7.3], "bonds_at_the_saddle": "O–H 1.40 Å", "log10_prefactor": 13.6}, {"step": "2 OH* → H2O* + O*", "times": "3", "rev-vdW-DF2": [0.47, 0.47, 9.8, 10.8, 11.4], "r²SCAN+rVV10": [0.59, 0.59, 8.5, 9.7, 10.6], "optB88-vdW": [0.47, 0.47, 9.8, 10.8, 11.3], "RPBE": [0.35, 0.35, 10.9, 11.2, 11.5], "bonds_at_the_saddle": "O–H 1.22 Å, H–O 1.22 Å", "log10_prefactor": 14.9}, {"step": "H2O* → H2O(g)", "times": "3", "rev-vdW-DF2": [0.56, 0.56, 9.5, 10.3, 10.9], "r²SCAN+rVV10": [0.72, 0.72, 7.8, 9.0, 9.7], "optB88-vdW": [0.56, 0.56, 9.5, 10.3, 10.9], "RPBE": [0.14, 0.14, 13.0, 13.1, 13.1], "log10_prefactor": 15.3}]}, {"dose": "H2", "sum": "13/2 H2(g) + 13/2 O* → 13/2 H2O(g)", "steps": [{"step": "H2(g) → H2*", "times": "13/2", "rev-vdW-DF2": [-0.05, 0.0, 5.8, 5.7, 5.7], "r²SCAN+rVV10": [-0.07, 0.0, 5.8, 5.7, 5.7], "optB88-vdW": [-0.06, 0.0, 5.8, 5.7, 5.7], "RPBE": [0.03, 0.03, 5.8, 5.7, 5.7]}, {"step": "H2* → 2 H*, with no saddle by assumption", "times": "13/2", "note": "Many starts of H2* fell apart as they relaxed on the learned potential PET-MAD, so the simulation lets it split and rejoin with no saddle, beside any path that has one. DFT didn't test that.", "reaction_energy_eV": {"rev-vdW-DF2": -1.24, "r²SCAN+rVV10": -1.51, "optB88-vdW": -1.13, "RPBE": -1.04}}, {"step": "H* + O* → OH*", "times": "13", "values": "as above"}, {"step": "2 OH* → H2O* + O*", "times": "13/2", "values": "as above"}, {"step": "H2O* → H2O(g)", "times": "13/2", "values": "as above"}]}]}, "competing_reactions": {"fastest_steps_of_each_reactant_and_ligand": {"Ir(MeCp)(cod)*": [{"step": "Ir(MeCp)(cod)* + O* → Ir(cod)* + cyclo[C(CH3)CH(O)CHCHCH]*", "note": "Its top isn't a converged saddle, but is held where a learned potential's was.", "rev-vdW-DF2": [-3.31, 0.0, 13.0, 13.0, 12.9], "r²SCAN+rVV10": [-3.63, 0.0, 13.0, 13.1, 13.1], "optB88-vdW": [-3.25, 0.0, 12.7, 12.6, 12.5], "RPBE": [-2.52, 0.1, 11.1, 11.2, 11.4], "log10_prefactor": 13.0}, {"step": "Ir(MeCp)(cod)* → Ir(cod)* + (MeCp)*", "values": "as above"}, {"step": "Ir(MeCp)(cod)* + H* → Ir(cod)* + MeCpH*", "note": "Its top isn't a converged saddle, but is held where a learned potential's was.", "rev-vdW-DF2": [-3.34, 0.08, 11.2, 11.3, 11.4], "r²SCAN+rVV10": [-3.5, 0.03, 11.8, 11.7, 11.7], "optB88-vdW": [-3.34, 0.14, 10.6, 10.8, 10.9], "RPBE": [-2.68, 0.18, 10.2, 10.4, 10.6], "log10_prefactor": 12.0}, {"step": "Ir(MeCp)(cod)* → Ir(MeCp)(cod)(g)", "rev-vdW-DF2": [1.7, 1.7, 0.1, 3.2, 5.3], "r²SCAN+rVV10": [2.11, 2.11, -4.2, -0.4, 2.3], "optB88-vdW": [1.71, 1.71, 0.0, 3.1, 5.2], "RPBE": [-0.1, 0.0, 13.0, 13.1, 13.1], "log10_prefactor": 18.1}], "O2*": [{"step": "O2* → 2 O*", "rev-vdW-DF2": [-2.23, 0.08, 12.4, 12.5, 12.6], "r²SCAN+rVV10": [-2.42, 0.14, 11.7, 11.9, 12.1], "optB88-vdW": [-2.26, 0.06, 12.6, 12.7, 12.8], "RPBE": [-2.06, 0.08, 12.3, 12.5, 12.6], "bonds_at_the_saddle": "O–O 1.61 Å", "log10_prefactor": 13.2}, {"step": "O2* → O2(g)", "rev-vdW-DF2": [2.0, 2.0, -4.0, -0.4, 2.1], "r²SCAN+rVV10": [1.94, 1.94, -3.5, 0.0, 2.5], "optB88-vdW": [2.02, 2.02, -4.3, -0.6, 1.9], "RPBE": [1.32, 1.32, 3.2, 5.5, 7.1], "log10_prefactor": 17.1}], "H2*": [{"step": "H2* → 2 H*, with no saddle by assumption", "values": "as above"}, {"step": "H2* → H2(g)", "values": "as above"}], "(MeCp)*": [{"step": "(MeCp)* → cyclo[C(CH2)CHCHCHCH]* + H*", "values": "as above"}, {"step": "(MeCp)* + O* → cyclo[C(CH2)CHCHCHCH]* + OH*", "rev-vdW-DF2": [-0.47, 0.67, 6.1, 7.1, 7.9], "r²SCAN+rVV10": [-0.59, 0.71, 5.7, 6.8, 7.6], "optB88-vdW": [-0.43, 0.68, 6.0, 7.0, 7.8], "RPBE": [-0.37, 0.72, 5.6, 6.8, 7.5], "bonds_at_the_saddle": "C–H 1.35 Å, H–O 1.20 Å", "log10_prefactor": 13.1}], "cod*": [{"step": "cod* → cyclo[CH2CH2CHCHCH2CHCHCH]* + H*", "rev-vdW-DF2": [-0.71, 0.35, 9.4, 10.0, 10.4], "r²SCAN+rVV10": [-0.87, 0.33, 9.7, 10.2, 10.6], "optB88-vdW": [-0.64, 0.4, 8.9, 9.6, 10.0], "RPBE": [-0.58, 0.43, 8.6, 9.3, 9.8], "bonds_at_the_saddle": "C–H 1.18 Å", "log10_prefactor": 13.1}, {"step": "cod* → cyclo[CCH2CH2CHCHCH2CH2CH]* + H*", "rev-vdW-DF2": [-0.25, 0.53, 9.2, 9.9, 10.5], "r²SCAN+rVV10": [-0.43, 0.51, 9.4, 10.1, 10.6], "optB88-vdW": [-0.1, 0.6, 8.5, 9.3, 9.9], "RPBE": [-0.06, 0.6, 8.5, 9.4, 10.0], "bonds_at_the_saddle": "C–H 1.51 Å", "log10_prefactor": 14.6}, {"step": "cod* + O* → cyclo[CCH2CH2CHCHCH2CH2CH]* + OH*", "rev-vdW-DF2": [-0.27, 0.75, 6.1, 7.2, 8.1], "r²SCAN+rVV10": [-0.45, 0.76, 5.9, 7.1, 8.0], "optB88-vdW": [-0.14, 0.81, 5.4, 6.7, 7.6], "RPBE": [-0.13, 0.86, 4.9, 6.3, 7.2], "bonds_at_the_saddle": "C–H 1.37 Å, H–O 1.25 Å", "log10_prefactor": 13.8}, {"step": "cod* → cod(g)", "rev-vdW-DF2": [2.84, 2.84, -11.4, -6.1, -2.4], "r²SCAN+rVV10": [3.3, 3.3, -16.3, -10.1, -5.8], "optB88-vdW": [2.72, 2.72, -10.1, -5.0, -1.5], "RPBE": [0.82, 0.82, 10.1, 11.7, 12.7], "log10_prefactor": 18.9}]}, "the_precursor_alone": {"about": "One dose and purge of the precursor on the clean face at 400 °C, in rev-vdW-DF2's simulation.", "gases_given_off_less_taken_up_per_nm2": {"H2(g)": 8.7, "Ir(MeCp)(cod)(g)": -1.2}, "left_on_each_nm2": {"CCHCC*": 1.9, "C*": 1.6, "CCHCHCCCHCHC*": 0.86, "CCHCHCC*": 0.16}, "one_of_its_routes": "Ir(MeCp)(cod)(g) → Ir(s) + CCHCHCCCHCHC* + 3/2 CCHCC* + 27/4 H2(g)", "steps": [{"step": "Ir(MeCp)(cod)(g) → Ir(MeCp)(cod)*", "values": "as above"}, {"step": "Ir(MeCp)(cod)* → Ir(cod)* + (MeCp)*", "values": "as above"}, {"step": "Ir(cod)* → Ir(cyclo[CCH2CH2CHCHCH2CH2CH])* + H*", "values": "as above"}, {"step": "Ir(cyclo[CCH2CH2CHCHCH2CH2CH])* → Ir* + cyclo[CCH2CH2CHCHCH2CH2CH]*", "values": "as above"}, {"step": "cyclo[CCH2CH2CHCHCH2CH2CH]* → cyclo[CCCH2CH2CHCHCH2CH2]* + H*", "values": "as above"}, {"step": "cyclo[CCCH2CH2CHCHCH2CH2]* → cyclo[CCCH2CH2CCHCH2CH2]* + H*", "values": "as above"}, {"step": "cyclo[CCCH2CH2CCHCH2CH2]* → cyclo[CCCH2CH2CCCH2CH2]* + H*", "values": "as above"}, {"step": "cyclo[CCCH2CH2CCCH2CH2]* → cyclo[CCCH2CH2CCCH2CH]* + H*", "values": "as above"}, {"step": "cyclo[CCCH2CH2CCCH2CH]* → cyclo[CCCH2CH2CCCHCH]* + H*", "values": "as above"}, {"step": "cyclo[CCCH2CH2CCCHCH]* → cyclo[CCCH2CHCCCHCH]* + H*", "values": "as above"}, {"step": "cyclo[CCCH2CHCCCHCH]* → CCH2CHCCCHCHC*", "values": "as above"}, {"step": "CCH2CHCCCHCHC* → CCHCHCCCHCHC* + H*", "values": "as above"}, {"step": "(MeCp)* → cyclo[C(CH2)CHCHCHCH]* + H*", "values": "as above"}, {"step": "cyclo[C(CH2)CHCHCHCH]* → cyclo[C(CH)CHCHCHCH]* + H*", "values": "as above"}, {"step": "cyclo[C(CH)CHCHCHCH]* → CHCHCHCHCCH*", "values": "as above"}, {"step": "CHCHCHCHCCH* → CHCHCCHCCH* + H*", "values": "as above"}, {"step": "CHCHCCHCCH* → CHCHCCHCC* + H*", "values": "as above"}, {"step": "CHCHCCHCC* → CCHCC* + C2H2*", "values": "as above"}, {"step": "C2H2* → CHC* + H*", "values": "as above"}, {"step": "CHC* → C2* + H*", "times": "1/2", "rev-vdW-DF2": [0.73, 1.34, 0.0, 2.3, 3.9], "r²SCAN+rVV10": [0.7, 1.37, -0.4, 2.0, 3.7], "optB88-vdW": [0.73, 1.35, -0.1, 2.2, 3.9], "RPBE": [0.8, 1.4, -0.7, 1.7, 3.4], "bonds_at_the_saddle": "C–H 1.58 Å", "log10_prefactor": 14.1}, {"step": "CHC* + C2* → CCHCC*", "times": "1/2", "rev-vdW-DF2": [-0.15, 1.32, -1.1, 1.3, 3.0], "r²SCAN+rVV10": [-0.13, 1.36, -1.7, 0.9, 2.7], "optB88-vdW": [-0.12, 1.32, -1.2, 1.3, 3.0], "RPBE": [-0.13, 1.35, -1.6, 1.0, 2.8], "bonds_at_the_saddle": "C–C 2.11 Å", "log10_prefactor": 12.9}, {"step": "2 H* → H2*, with no saddle by assumption", "times": "27/4", "values": "as above"}, {"step": "H2* → H2(g)", "times": "27/4", "values": "as above"}, {"step": "Ir* → Ir(s)", "values": "as above"}]}, "by_thermodynamics": {"about": "Each reactant's most favourable overall reaction by itself or with the film, whatever its rate, among the calculated solids and this network's gases, by rev-vdW-DF2's free energy at 300 °C.", "Ir(MeCp)(cod)": {"reaction": "Ir(MeCp)(cod)(g) → Ir(s) + 37/4 C(s) + 19/4 CH4(g)", "electronic energy, and free energy at 200, 300 and 400 °C with each gas at 1 bar, in eV": {"rev-vdW-DF2": [-5.68, -8.34, -8.84, -9.31], "r²SCAN+rVV10": [-5.86, -8.53, -9.02, -9.5], "optB88-vdW": [-5.87, -8.53, -9.03, -9.5], "RPBE": [-5.0, -7.67, -8.16, -8.64]}, "agreement": "The functionals agree on the sign at 300 °C, where they differ by up to 0.87 eV, or 10% of its mean size."}, "O2": {"reaction": "Ir(s) + O2(g) → IrO2(s)", "electronic energy, and free energy at 200, 300 and 400 °C with each gas at 1 bar, in eV": {"rev-vdW-DF2": [-2.81, -1.81, -1.61, -1.41], "r²SCAN+rVV10": [-2.98, -1.98, -1.78, -1.58], "optB88-vdW": [-3.06, -2.06, -1.87, -1.67], "RPBE": [-1.8, -0.8, -0.61, -0.41]}, "agreement": "The functionals agree on the sign at 300 °C, where they differ by up to 1.26 eV, or 86% of its mean size."}, "H2": "none"}, "decomposition_in_the_gas": {"method": "Single points in Gaussian bases in our DFT code, on PBE0-D3(BJ) structures, for the single steps that a search with the learned potential OrbMol-v2 found likeliest. Saddles have transition-state theory's rates, and bonds that break without one a ceiling, from rejoining at every collision. The rates are for 10 Pa of the vapour in 100 Pa of N2, and are forward ones alone, so less is lost where the products rejoin. Surfaces, chains and routes of several steps aren't counted, and can be far faster. Against 5 measured rates of silanes' and aluminium alkyls' eliminations at high pressure, the rates were off by a mean factor of 18.1 in ωB97M-V, 19.8 in PBE0-D3(BJ) and 86.0 in r²SCAN-D4. As free-energy barriers, in ωB97M-V, 8 differences between them of over 0.2 eV (0.68 on average) were 29% off, and 100% had the right sign. So ωB97M-V missed our pass mark (tenfold, with differences under 50% off and 85% right in sign). No transition metal's rate was checked, nor the slowing at low pressure. These rates aren't in the simulation.", "Ir(MeCp)(cod)": {"fastest_at_400_°C": "Ir(MeCp)(cod) → Ir(cyclo[CH2CH2CHCHCH2CHCHCH])(MeCp) + H", "doubts": ["A cyclic diene can pass its hydrogens to the metal and on to another ligand, or lose them as H2, in several steps, which the total lacks."], "log10 of a ceiling on the calculated channels' forward rate per second at 200, 300 and 400 °C": {"ωB97M-V": [-23.8, -17.2, -12.4], "PBE0-D3(BJ)": [-21.4, -15.3, -10.9], "r²SCAN-D4": [-20.0, -14.2, -10.0], "ωB97M(2)": [-23.6, -16.8, -12.2]}}, "O2": {"fastest_at_400_°C": "O2 → 2 O", "log10 of a ceiling on the calculated channels' forward rate per second at 200, 300 and 400 °C": {"ωB97M-V": [-48.3, -38.7, -32.0], "PBE0-D3(BJ)": [-49.1, -39.4, -32.5], "r²SCAN-D4": [-51.4, -41.2, -34.1], "ωB97M(2)": [-47.9, -38.4, -31.7], "CCSD(T)": [-45.8, -36.6, -30.2]}}, "H2": {"fastest_at_400_°C": "H2 → 2 H", "log10 of a ceiling on the calculated channels' forward rate per second at 200, 300 and 400 °C": {"ωB97M-V": [-39.8, -31.6, -25.8], "PBE0-D3(BJ)": [-38.0, -30.1, -24.5], "r²SCAN-D4": [-39.4, -31.3, -25.6], "ωB97M(2)": [-39.8, -31.6, -25.8], "CCSD(T)": [-40.2, -31.9, -26.1]}}}}, "simulated_growth": {"about": "Simulated every 25 °C. Growth is the metal's atoms a nm² in the last cycle, and counts from 0.15. It's unlimited, as in chemical vapour deposition, if it's over 30 or if a dose of the precursor by itself still deposits over a quarter as much after 200 to 1,900 s of it, on the shared steps, which lack any traps or routes that this cycle's add. That deposit may then still be changing, by tenfold or more. What one reactant deposits otherwise is named at about that share, and etching is a net loss of the metal. Such rates assume an endless supply of gas. Self-limited growth needn't be saturated, since the cycle may clear the residues that stop a reactant by itself. A window is where growth is self-limited, the metal's share of the deposit is within 9 at.% of the film's, the precursor doesn't go on depositing with its residues, and no foreign solid is named. One is named only if it's favoured at the end of every dose (in unlimited growth, of the precursor's), among the elements and the incomplete set of compounds, nearly all binary, that were calculated. The face also has to hold over one atom a nm² of each of its foreign elements, even if only in whole ligands, so a solid may be favoured within a window too. Of several, the one that gains most for each of its atoms is named, though another may be more stable. Where the cycles swing, and no solid passes that test in all of them, one that passes it in over half of them is named. All four functionals put every checked deposition from a halide, a carbonyl or RuO4 too far uphill, by about half of its enthalpy's mean size, so a lack of growth, or etching, may be false even where they agree.", "doubt": "The precursor's carbon has no sink in the model's main runs, so any that stays shuts the face, and limits the growth by assumption. A lack of deposition by the precursor alone, or a window's upper end, is therefore no sign that it's stable. In the other limit, if its carbon can also become graphite with no barrier, which may be too easy, the precursor alone first goes on depositing at 325 °C in rev-vdW-DF2. Only bare C atoms and chains become graphite, so any other fragments can jam the face, and delay that by over 100 K. IrO2 or IrO3 leaves as fast as its vapour pressure in the model allows at 325 to 650 °C in rev-vdW-DF2; 500 to 650 °C in r²SCAN+rVV10; 350 to 650 °C in optB88-vdW. That rate is an upper bound, and the pressure can be several powers of ten off, so any etching, onset or end of growth there is unsure. Up to 400 °C the film is etched as IrO3 in only some functionals (375 to 400 °C in rev-vdW-DF2; 400 °C in optB88-vdW; 50 to 400 °C in RPBE), so that may be their error. At 50 °C that gas's vapour pressure is about 1e-21 Pa in rev-vdW-DF2, 1e-30 Pa in r²SCAN+rVV10, 1e-22 Pa in optB88-vdW and 1e2 Pa in RPBE.", "rev-vdW-DF2": {"outcomes": {"50 °C": "no growth of Ir", "75 to 100 °C": "no growth of Ir, with solid C favoured", "125 to 175 °C": "no growth of Ir", "200 to 350 °C": "self-limited growth", "375 to 650 °C": "etching"}, "°C": [100, 150, 200, 250, 300, 350, 400], "Ir in a cycle": [0, 0, 0.71, 1.5, 1.5, 0.99, -5.5], "Ir from the precursor alone, with no sink for its carbon": [0, 0, 0, 0, 0, 0, 0], "Ir from the precursor alone, if its residues can form solids, and its carbon graphite, with no barrier": [0, 0, 0, 0, 0.0065, 4.0, 73], "C left in broken ligands by its first dose": [20, 22, 22, 21, 21, 20, 17], "at_175_°C_where_the_cycles_give_no_growth": {"left_on_each_nm2": {"CHCHCCCHCHC*": 1.9, "CCHCHCCCHCHC*": 0.71, "H*": 0.43, "CCHCHCC*": 0.18}, "most_limiting_step": "CHCHCCCHCHC* → CCHCHCC* + C2H2*, in the dose and purge of H2. Its barrier on the bare face is 1.35 eV. Made ten times faster both ways, it raises the growth a few cycles later from 0.0001 to 0.00049, the most of 1 tried that pile up no residue. Over the last 20 of 200 more cycles the mean growth is 0.00039 with that haste, and 9.7e-05 without."}}, "r²SCAN+rVV10": {"outcomes": {"50 °C": "no growth of Ir", "75 to 100 °C": "no growth of Ir, with solid C favoured", "125 to 225 °C": "no growth of Ir", "250 to 550 °C": "self-limited growth", "575 to 650 °C": "etching"}, "°C": [100, 150, 200, 250, 300, 350, 400], "Ir in a cycle": [0, 0, 0, 0.9, 1.6, 1.5, 1.4], "Ir from the precursor alone, with no sink for its carbon": [0, 0, 0, 0, 0, 0, 0], "Ir from the precursor alone, if its residues can form solids, and its carbon graphite, with no barrier": [0, 0, 0, 0, 0, 1.8, 2.1], "C left in broken ligands by its first dose": [22, 24, 23, 23, 22, 21, 20], "at_225_°C_where_the_cycles_give_no_growth": {"left_on_each_nm2": {"H*": 4.6, "CCHCHCC*": 1.9, "CHCHCCCHCHC*": 0.81, "CCHCHCCCHCHC*": 0.28}, "most_limiting_step": "CCHCHCCCHCHC* → CHCHCCCHCHC* + C*, in the dose and purge of O2. Its barrier on the bare face is 1.59 eV. Made ten times faster both ways, it raises the growth a few cycles later from 0.08 to 0.92, the most of 56 tried that pile up no residue. Over the last 20 of 200 more cycles the mean growth is 0.9 with that haste, and 0.08 without."}}, "optB88-vdW": {"outcomes": {"50 °C": "no growth of Ir", "75 to 100 °C": "no growth of Ir, with solid C favoured", "125 to 200 °C": "no growth of Ir", "225 to 375 °C": "self-limited growth", "400 to 650 °C": "etching"}, "°C": [100, 150, 200, 250, 300, 350, 400], "Ir in a cycle": [0, 0, 0.046, 1.5, 1.5, 1.3, -0.69], "Ir from the precursor alone, with no sink for its carbon": [0, 0, 0, 0, 0, 0, 0], "Ir from the precursor alone, if its residues can form solids, and its carbon graphite, with no barrier": [0, 0, 0, 0, 0.0058, 2.1, 38], "C left in broken ligands by its first dose": [18, 21, 21, 21, 21, 20, 20], "at_200_°C_where_the_cycles_give_no_growth": {"left_on_each_nm2": {"CCHCHCC*": 2.2, "CHCHCCCHCHC*": 0.56, "CCHCHCCCHCHC*": 0.35, "C*": 0.066}, "most_limiting_step": "CCHCHCCCHCHC* → CHCHCCCHCHC* + C*, in the dose and purge of O2. Its barrier on the bare face is 1.48 eV. Made ten times faster both ways, it raises the growth a few cycles later from 0.046 to 0.54, the most of 58 tried that pile up no residue. Over the last 20 of 200 more cycles the mean growth is 0.59 with that haste, and 0.046 without."}}, "RPBE": {"outcomes": {"50 to 650 °C": "etching"}, "°C": [100, 150, 200, 250, 300, 350, 400], "Ir in a cycle": [-20000, -13000000, -12000000, -10000000, -8800000, -7600000, -6500000], "Ir from the precursor alone, with no sink for its carbon": [0, 0, 0, 0, 0, 0, 0], "Ir from the precursor alone, if its residues can form solids, and its carbon graphite, with no barrier": [0, 0, 0, 0, 0, 0, 0], "C left in broken ligands by its first dose": [0, 0, 0, 0.0079, 0.014, 0.024, 0.038]}, "rev-vdW-DF2, if every adsorbate crowds every other": {"50 to 100 °C": "no growth of Ir", "125 to 200 °C": "no growth of Ir, with solid C favoured", "225 to 300 °C": "self-limited growth, with solid C favoured", "325 to 350 °C": "self-limited growth", "375 to 650 °C": "etching"}}, "one_simulated_cycle": {"about": "Cycle 3 of rev-vdW-DF2's simulation at 275 °C, on each nm². Only the largest amounts are given.", "doses": [{"dose": "Ir(MeCp)(cod)", "gases_given_off_less_taken_up": {"H2(g)": 9.8, "Ir(MeCp)(cod)(g)": -1.5}, "left_after_its_purge": {"CCHCHCCCHCHC*": 1.5, "CCHCC*": 1.1, "C*": 0.46, "CHCCHCC*": 0.35, "CCHCHC*": 0.17, "CHCHCCHCC*": 0.14}}, {"dose": "O2", "gases_given_off_less_taken_up": {"O2(g)": -30, "CO2(g)": 21, "H2O(g)": 4.5}, "left_after_its_purge": {"O*": 13}}, {"dose": "H2", "gases_given_off_less_taken_up": {"H2(g)": -13, "H2O(g)": 13}, "left_after_its_purge": {}}]}, "simulated_window_up_to_400_°C": {"rev-vdW-DF2": "200 to 350 °C", "r²SCAN+rVV10": "250 to 400 °C", "optB88-vdW": "225 to 375 °C", "RPBE": "none", "agreement": "The functionals disagree on whether there is one.", "rev-vdW-DF2, if every adsorbate crowds every other": "325 to 350 °C", "rev-vdW-DF2, if the steps whose tops weren't found have no barrier": "200 to 350 °C", "what the precursor's own deposition leaves of each window if its carbon can also become graphite with no barrier": {"rev-vdW-DF2": "200 to 300 °C", "r²SCAN+rVV10": "250 to 325 °C", "optB88-vdW": "225 to 300 °C"}, "caveat": "Within rev-vdW-DF2's window, a long dose of the precursor by itself favours solid C. It might go on decomposing on that solid, which the model can't show, so a real window may end far lower.", "solids_within_a_cycle": "At 275 °C rev-vdW-DF2 favours solid C after Ir(MeCp)(cod), by 0.97 eV an atom; and IrO2 after O2, by 0.44 eV an atom. The model keeps such atoms on top, for another dose to remove, so a real film may be less pure, or that solid."}}